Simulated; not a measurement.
{"fragment": "HCO", "formula": "CHO", "covered_by": "acac*, 4 in the cell, or 2.5 a nm²", "abbreviations": {"acac": "acetylacetonate, C5H7O2"}, "face": "Ru(0001)", "about": "Part of a network of reactions for the thermal atomic layer deposition of Ru on itself. The slab was cut from the crystal at rev-vdW-DF2's lattice (a = 2.711, c = 4.276 Å), and is 6.4 Å thick, with its lowest 50% of atoms held. In rev-vdW-DF2's tests of this slab with Cl, CO and an adatom, a finer k-mesh than the energies' moved an energy of adsorption by up to 0.01 eV (0.5%), a wider cell (where the site was the same) by 0.01 eV (0.6%), and more held layers by 0.07 eV (3.3%), where the percentages are of those energies' mean size.", "method": "Plane-wave PAW DFT in our DFT code. rev-vdW-DF2 made the structures and vibrations, from starts that learned potentials proposed, and r²SCAN+rVV10, optB88-vdW and RPBE are single points on those structures. optB88-vdW is close kin to rev-vdW-DF2, so their agreement shows little. RPBE has no dispersion, so it binds large fragments too weakly, to the slab and to each other. A star marks what is adsorbed. Energies are electronic, with no zero-point energy unless they say so. PET-MAD ran with D3 dispersion. The slab is Ru100, with its lowest 50 atoms held, in a cell of 1.59 nm² by 25 Å, with a dipole correction. Its k-mesh is 2×2 shifted for structures and 3×3 shifted for energies, which are extrapolated from a Gaussian smearing of 0.2 eV. Each energy had a search for lower electronic states. rev-vdW-DF2's also tested for a magnet, and the other methods have spin only where it found one. In a bond or a structure the slab's atoms are marked (s) and the layer's (l), and z is from the slab's highest atom under the layer alone. Atoms count as bonded within 1.22 times the sum of their covalent radii plus 0.1 Å, and hollows of different stacking aren't told apart. Wavenumbers are with the slab held still, so by the reduced mass the stretch of a bond to one of its atoms is too low, by up to about half where that atom is much the lighter. The layer is held still too, so the stretch of a heavy atom's bond to one of its light atoms can be several times too low. The layer's copies are spectators, and whatever the equation names is added to them. Every structure has that same count, which stay whole on the slab but are arranged anew, and its energy is taken against the layer alone, as its own search arranged it, which needn't be the lowest way. What is added can squeeze the spectators into the rest of a small cell, which can cost more than on a wide face at this coverage. Only a metal atom that is added, bare or in a complex, may bond to spectators, and not if one of its ligands is their like. Any other bond to one counts as another species, and so as another step. Whether such a layer would form, or last at a process's temperature, isn't tested here.", "the_layer_alone_in_rev-vdW-DF2": {"copies_by_their_bonds": {"C to 1 Ru (×2); O to 1 Ru (×2)": 2, "C to 1 Ru (×3); O to 1 Ru; O to 2 Ru": 1, "C to 1 Ru; H to 1 Ru (×2); O to 1 Ru (×2)": 1}}, "known_errors": ["Against 9 binding energies of H, O and small molecules on Ru, Rh and Ir, derived from measurements, the mean absolute error was 0.33 eV (29% of the mean size) in rev-vdW-DF2, 0.49 (43%) in r²SCAN+rVV10, 0.33 (29%) in optB88-vdW and 0.29 (25%) in RPBE. In rev-vdW-DF2, all of them were too strong. RPBE's error is mostly that of NH₃ and two alkanes, which it binds too weakly or not at all. In rev-vdW-DF2, 7 differences between them of over 0.2 eV (0.61 on average) were 25% off, and 100% had the right sign. So rev-vdW-DF2 missed our pass mark (0.2 eV and 25%, with differences under 50% off and 85% right in sign). Trends between faces are barely tested. No measured case had a halogen, a precursor or a large ligand, or was on Mo or a compound.", "That check is of clean faces. Among spectators only two values were checked, water's binding among O on Ru and CO's barrier to burning among O on Rh (with 0.44 of a layer, against the measured 0.5), and the mean absolute error was 0.18 eV (20% of the mean size) in rev-vdW-DF2, 0.33 (37%) in r²SCAN+rVV10, 0.18 (21%) in optB88-vdW and 0.27 (30%) in RPBE. These are too few for a pass.", "A lower arrangement may exist. A fragment that is no step's reactant has seldom had such a start.", "Of 161 random states and tops on covered faces, a search twice as long from another seed found one lower by over 0.1 eV for 29 (18%), by 1.12 eV at most, and only a higher one for 25. It found one for 1 of the 2 that had none.", "In 14 random cases with no spin in the narrower cells, VASP's r²SCAN+rVV10 gave the saddles' heights over their two ends within 0.008 eV of this program's on average (1.0% of their mean size), and 0.04 eV at worst."], "search": "The learned potential PET-MAD relaxed 73 starts, and then 48 changes to the lowest. Some were set aside, as it bonded to a spectator (8 starts); a spectator broke up (2 starts); it broke up (2 starts). Another learned potential relaxed the lowest again. DFT relaxed 4 of the proposed structures.", "reaction": "CH4(g) + H2O(g) → HCO* + 2.5 H2(g)", "its_energy_eV": {"covered": {"rev-vdW-DF2": 1.17, "r²SCAN+rVV10": 1.32, "optB88-vdW": 1.02, "RPBE": 2.06, "range": "1.04 eV, 75% of their mean size (0.30 eV without RPBE)", "signs": "agree"}, "clean": {"rev-vdW-DF2": 1.14, "r²SCAN+rVV10": 1.23, "optB88-vdW": 1.13, "RPBE": 1.88}}, "rise_from_the_clean_face_eV": {"rev-vdW-DF2": 0.03, "r²SCAN+rVV10": 0.09, "optB88-vdW": -0.11, "RPBE": 0.18, "range": "0.29 eV, 283% of their mean size (0.20 eV without RPBE)", "signs": "differ"}, "in_rev-vdW-DF2": {"bonded": "C to 1 Ru; O to 1 Ru", "bonded_on_the_clean_face": "C to 2 Ru; O to 2 Ru", "bonds_to_the_slab_Å": {"C1–Ru(s)": [1.98], "O3–Ru(s)": [2.17]}, "own_bonds_Å": {"C1–H2": 1.12, "C1–O3": 1.28}, "bader_charge_e": -0.56, "bader_charges_e": {"C1": 0.51, "H2": 0.02, "O3": -1.09}, "work_function_eV": {"the_layer_alone": 3.63, "with_it": 3.65}, "wavenumbers_cm-1": "120 176 246 348 547 724 1224 1286 2762", "to_the_nearest_spectators_Å": ["H2–H(l) 2.12", "O3–H(l) 2.14", "O3–H(l) 2.39"], "structure_Å": "C1 0.00 0.00 1.73; H2 0.57 -0.36 2.62; O3 -0.81 0.97 1.97; Ru(s) 0.12 -0.82 -0.06; Ru(s) -1.24 1.48 -0.10; H(l) 1.72 -2.14 2.51; H(l) -0.45 2.98 2.61; H(l) -2.50 -0.69 2.30"}, "notes": ["Some of the clean face's values are from a cell of another width."], "doubts": ["Some of these results are doubtful; see the notes after them."], "notes_on_the_results": {"doubts": ["In rev-vdW-DF2 1 of 4 starts of HCO* didn't stay as they were. The lowest of those became CO* + H*, 0.92 eV below the given state, which may be short-lived.", "In rev-vdW-DF2 2 of 5 starts of HCO* on the clean face didn't stay as they were. The lowest of those became CO* + H*, 1.00 eV below the given state, which may be short-lived."]}, "run_times": ["a search for a fragment's layers with the learned potential PET-MAD (226 atoms): 8,138 s on 16 vCPUs (AMD EPYC).", "anneals by molecular dynamics, and relaxations with a learned potential, and not DFT (156 atoms): 108 s on one shared H100.", "relaxations with a learned potential, and not DFT, 2 runs (156 to 159 atoms): 3 to 5 s each on one shared H100.", "rev-vdW-DF2 relaxation of a slab in our DFT code, 8 runs (156 to 159 atoms): 301 to 2,413 s each on 16 vCPUs (AMD EPYC, Intel Xeon).", "a run of our DFT code that needed more memory (156 atoms): 382 s on 16 vCPUs (AMD EPYC).", "rev-vdW-DF2 single point on a slab in our DFT code, with a search for lower electronic states (156 atoms): 546 s on 32 vCPUs (AMD EPYC).", "a search for a fragment's poses with the learned potential PET-MAD (103 atoms): 257 s on 16 vCPUs (AMD EPYC).", "a search for a fragment's poses among spectators with the learned potential PET-MAD (159 atoms): 1,311 s on 16 vCPUs (AMD EPYC).", "rev-vdW-DF2 single point on a slab in our DFT code, with a search for lower electronic states, 3 runs (156 to 159 atoms): 96 to 1,455 s each on 16 vCPUs (AMD EPYC, Intel Xeon).", "r²SCAN+rVV10 single point on a slab in our DFT code, with a search for lower electronic states, 2 runs (156 to 159 atoms): 575 to 884 s each on 16 vCPUs (AMD EPYC, Intel Xeon).", "optB88-vdW single point on a slab in our DFT code, with a search for lower electronic states, 2 runs (156 to 159 atoms): 174 to 178 s each on 16 vCPUs (AMD EPYC, Intel Xeon).", "RPBE single point on a slab in our DFT code, with a search for lower electronic states, 2 runs (156 to 159 atoms): 143 to 240 s each on 16 vCPUs (AMD EPYC, Intel Xeon).", "rev-vdW-DF2 force constants of an adsorbate by finite differences in our DFT code (159 atoms): 935 s on 16 vCPUs (Intel Xeon)."]}